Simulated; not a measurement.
{"formula": "HfZrPd4Ga2", "space_group": "P-6m2", "property": "relaxed structure and formation energy", "method": {"name": "r²SCAN", "program": "dft", "known_error": "On alloys and other crystals with few anions or none in our tests, it missed measured formation enthalpies by 0.05 eV per atom and volumes by 1.5% on average. Its competing phases and elements may have used any of our builds. Put on one zero, their energies agreed within 0.13 meV per atom in nine of ten, but about one magnetic run in fifty ended in another state."}, "notes": ["A learned potential took the relaxation's first steps, and DFT finished it. No distortion of lower symmetry was looked for, except any that an order of spins or orbitals brings, so the crystal may be unstable against one.", "The values with spin–orbit coupling rest on a further run, with no atom moved. All the others leave it out.", "The hull is built from a list of measured and predicted phases of these elements, in the same method. Most of those were relaxed by a learned potential and then loosely by DFT, which in a few left the potential's cell as it was.", "In our tests the cohesive energies of 22 transition metals missed by 0.4 eV per atom on average, and a compound carries its elements' errors in proportion.", "The states at the Fermi level are averaged over about 0.1 eV.", "A label such as Pd1 counts that element's sites, in the structure's order.", "Our list of phases has no other structure of this formula, so none was compared."], "structure": {"cell": {"a": 4.282, "c": 8.53}, "sites": [["Hf", "1a", 0, 0, 0], ["Zr", "1d", "1/3", "2/3", 0.5], ["Pd", "2g", 0, 0, 0.3354], ["Pd", "2h", "1/3", "2/3", 0.162], ["Ga", "2i", "2/3", "1/3", 0.2503]], "relaxed_in": "r²SCAN", "before_relaxation": {"source": "a calculated one from the Open Quantum Materials Database", "space_group": "P-6m2", "cell": {"a": 4.321, "c": 8.582}, "sites": [["Hf", "1a", 0, 0, 0], ["Zr", "1d", "1/3", "2/3", 0.5], ["Pd", "2g", 0, 0, 0.3351], ["Pd", "2h", "1/3", "2/3", 0.1614], ["Ga", "2i", "2/3", "1/3", 0.25]]}}, "values": {"formation_energy_eV_per_atom": -0.773, "energy_above_hull_meV_per_atom": 29, "cohesive_energy_eV_per_atom": 5.04, "band_gap_eV": 0.0, "states_at_fermi_level_per_eV_per_atom": 0.58, "unenhanced_sommerfeld_coefficient_mJ_per_K2_per_mol_of_atoms": 1.38, "density_g_per_cm3": 10.23, "volume_Å3_per_atom": 16.93, "magnetic_order": "none", "formation_energy_with_spin_orbit_eV_per_atom": -0.773, "band_gap_with_spin_orbit_eV": 0.0, "states_at_fermi_level_with_spin_orbit_per_eV_per_atom": 0.58, "dimensions_of_bonding": 3, "is_polar": false, "nearest_neighbours_Å": {"Pd–Ga": 2.58, "Hf–Pd": 2.83, "Zr–Pd": 2.84}, "neighbours": {"Hf": "8 Pd (6 at 2.83 and 2 at 2.86 Å) and 6 Ga at 3.27 Å", "Zr": "8 Pd (6 at 2.84 and 2 at 2.88 Å) and 6 Ga at 3.26 Å", "Pd1": "3 Ga at 2.58 Å, 4 Pd (1 at 2.81 and 3 at 2.88 Å), 3 Zr at 2.84 Å and 1 Hf at 2.86 Å", "Pd2": "3 Ga at 2.58 Å, 4 Pd (1 at 2.76 and 3 at 2.88 Å), 3 Hf at 2.83 Å and 1 Zr at 2.88 Å", "Ga": "6 Pd at 2.58 Å, 3 Zr at 3.26 Å and 3 Hf at 3.27 Å"}, "lowest_mixture_of_other_formulas": [{"formula": "ZrPdGa", "space_group": "P2_1/m", "share_of_atoms": 0.375, "formation_energy_eV_per_atom": -0.814, "structure_is_by_analogy": true}, {"formula": "HfPd3", "space_group": "P6_3/mmc", "share_of_atoms": 0.333, "formation_energy_eV_per_atom": -0.881, "structure_is_from": "the Materials Project"}, {"formula": "PdGa", "space_group": "P2_13", "share_of_atoms": 0.167, "formation_energy_eV_per_atom": -0.656, "structure_is_from": "the Materials Project"}, {"formula": "HfPdGa", "space_group": "P-62c", "share_of_atoms": 0.125, "formation_energy_eV_per_atom": -0.749, "structure_is_from": "the Materials Project"}], "energy_above_that_mixture_meV_per_atom": 29}, "notes_on_the_results": {"notes": ["The formation energy is relative to hcp Hf, ω-Zr (lower in r²SCAN than its usual form), fcc Pd (ferromagnetic in r²SCAN, unlike the real metal; the moments lower that metal by about 10 meV per Pd atom) and α-Ga.", "No lower state came from starting with parallel or opposed spins."]}, "run_times": {"relaxation_and_ground_state": ["The learned potential PET-MAD, first guess at the structure, which DFT may not use (8 atoms): 15 s on 4 vCPUs (AMD EPYC).", "r²SCAN single point, 7 runs: from 10 s (8 atoms, 256 k-points, light settings) to 31 s (16 atoms, 128 k-points, spin-polarised, light settings) on 4 vCPUs (AMD EPYC), summing to 1.9 min.", "r²SCAN single point, 2 runs (16 atoms, 128 k-points, spin-polarised, light settings): 18 to 19 s each on 16 vCPUs (AMD EPYC).", "r²SCAN relaxation (8 atoms, 405 k-points, 5 steps): 22 s on 4 vCPUs (AMD EPYC).", "r²SCAN single point with band energies (8 atoms, 405 k-points, bands at 147 k-points): 31 s on 4 vCPUs (AMD EPYC).", "r²SCAN single point with density of states (8 atoms, 196 k-points, 1,568-point k-mesh for the density of states): 27 s on 4 vCPUs (AMD EPYC).", "r²SCAN+SOC single point with density of states (8 atoms, 196 k-points, 1,568-point k-mesh for the density of states): 22 s on 16 vCPUs (AMD EPYC).", "Together these used 30 vCPU-minutes."]}}